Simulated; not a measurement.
{"subject": "Diffusion of Ni along the (11-21)[1-100] symmetric tilt boundary of Ru (hcp)", "series": ["Solutes and the host's own atoms diffusing along the (11-21)[1-100] symmetric tilt boundary of Ru (hcp), in which the moving element changes", "Diffusion of Ni along grain boundaries of Ru (hcp), in which the boundary changes", "Diffusion of Ni along the (11-21)[1-100] symmetric tilt boundary of metals, in which the host changes"], "method": "Plane-wave PAW r²SCAN, at a cutoff of 480 eV, with no spin–orbit coupling, zero-point energy, tunnelling or entropy. The periodic cell has 160 sites and one defect, 9.4 Å from its images. Its size is fixed, as are the atoms at its second boundary, 12.9 Å away. The perfect crystal's cell has 96 sites, and meshes that are about as dense. A learned potential proposed the defect's forms and the hops between them, some of several atoms at once, within about 4.5 Å of the boundary. An optimiser of ours then relaxed on r²SCAN's forces the forms that might be lowest, and the forms and saddles of the lowest routes, aiming at 0.03 eV/Å, on 5 k-points and with a Gaussian smearing of 0.25 eV. It passed by those of the host's hops that the potential, corrected by the case's DFT results, put about 0.3 eV or more under their route's top. Hops in which atoms pass from site to site in a ring round the cell were left out. Each relaxed hop was traced from end to end, in steps that move no atom by more than about 1 Å, so a short one may have no points but its ends and its top. No frequencies were calculated. Each energy is a single point on 29 k-points, with a search for lower electronic states, extrapolated from a smearing of 0.15 eV. There the program solves a few k-points and interpolates to the rest, and the search's trials take a coarser mesh. The other methods are such single points on r²SCAN's deciding structures, on 29 k-points, scaled to their own volume of Ru: PBEsol (360 eV, lengths × 0.9954) and RPBE (360 eV, lengths × 1.0116). Lengths, charges and moments are r²SCAN's. A route is a chain of hops that carries Ni on without end, at least partly along the named direction, and its migration barrier is its highest point over that defect's lowest form. A guest and its vacancy or extra atom travel together, within about half the cell's width, so routes on which they part are left out. Each activation energy counts from the lowest state in its own cell, so where the boundary binds the mover it can have a higher one than the crystal and still carry more. An activation energy adds the cost of forming that defect from the lowest state of Ni in the same cell, with the host's atoms taken from or given to the perfect crystal.", "known_errors": "In random cases without a gap, a second search, twice as hard and on another potential, changed the easiest direction's value by 0.03 eV on average (2% of the mean value), and by over 0.1 eV in 4 of 32, and the other direction's by 0.02 eV on average (1% of the mean value), and by over 0.1 eV in 3 of 32. In tests, mostly of metals' grain boundaries, a new search in a cell of about twice the area changed the easiest direction's value by 0.15 eV on average (8% of the mean value), and by over 0.1 eV in 7 of 12, and the other direction's by 0.13 eV on average (6% of the mean value), and by over 0.1 eV in 3 of 11. One ordered boundary or interface at 0 K isn't a real one, which is more disordered and has many routes.", "lab_check": "This sort missed its lab check, of activation energies in metals. Differences between guests in one metal were off by 0.41 eV, or 148% of their measured size. Differences between metals' self-diffusion were off by 0.50 eV, or 54% of their measured size. Most guests' measurements are of the triple product, which includes segregation, and were compared with the route's top over the guest in the perfect crystal. The median of three of our higher-energy boundaries stood for a polycrystal. Each was taken in its easiest direction, though a real polycrystal needs the harder ones too.", "clean_boundary": {"method": "r²SCAN", "crystal": "hcp", "disorientation_deg": 35.21, "energy_J_m2": 0.995, "excess_volume_A": 0.05, "work_of_separation_J_m2": 6.13, "roomiest_hole_radius_A": 1.89, "roomiest_hole_radius_in_the_bulk_A": 1.89, "repeat_in_coincidence_cells": 1, "found_by": "A search of 2,897 trials on interatomic potentials, ranked by the learned PET-MAD, varied the grains' slide, the boundary's number of atoms and its repeat, at the crystal's composition. r²SCAN relaxed the lowest candidates, and this is the lowest of those that ended soundly, or the simplest that ties with it."}, "in_the_perfect_crystal": [{"defect": "Ni on a site", "searched": {"PET-MAD": {"starts": 5, "forms": 1}, "r²SCAN": {"forms": 1}}, "forms": [{"form": "A", "Ni": {"neighbours_A": {"Ru": [2.63, 2.63, 2.63, 2.63, 2.63, 2.63, 2.69, 2.69, 2.69, 2.69, 2.7, 2.7]}, "next_atom_beyond_those_A": 3.78, "Voronoi_volume_A3": 13.3, "from_the_nearest_Ru_site_A": 0.0, "Bader_charge_e": 0.01, "moment_muB": -0.0}, "over_the_lowest_form_eV": {"r²SCAN": 0.0}}], "lowest_form_over_the_lowest_state_of_Ni_here_eV": {"r²SCAN": 0.0, "PBEsol": 0.0, "RPBE": 0.0}}, {"defect": "Ni in place of Ru, with one Ru vacancy", "searched": {"PET-MAD": {"starts": 40, "forms": 11, "paths": 31}, "r²SCAN": {"forms": 9, "paths": 3, "further_tops_looked_at": 2}}, "forms": [{"form": "A", "Ni": {"neighbours_A": {"Ru": [2.62, 2.62, 2.62, 2.63, 2.63, 2.66, 2.66, 2.68, 2.68, 2.69, 2.69]}, "next_atom_beyond_those_A": 3.76, "Voronoi_volume_A3": 14.2, "from_the_nearest_Ru_site_A": 0.01, "Bader_charge_e": 0.01, "moment_muB": 0.0}, "emptiest_Ru_site_before_it_was_emptied": {"neighbours_A": {"Ru": [2.64, 2.64, 2.64, 2.64, 2.64, 2.64, 2.7, 2.7, 2.7, 2.7, 2.7, 2.7]}, "next_atom_beyond_those_A": 3.78, "Voronoi_volume_A3": 13.5}, "nearest_atom_to_that_site_now_A": 2.59, "Ni_to_that_A": 2.65, "over_the_lowest_form_eV": {"r²SCAN": 0.0}}, {"form": "B", "Ni": {"neighbours_A": {"Ru": [2.62, 2.62, 2.62, 2.62, 2.63, 2.63, 2.68, 2.68, 2.69, 2.69, 2.72]}, "next_atom_beyond_those_A": 3.77, "Voronoi_volume_A3": 14.2, "from_the_nearest_Ru_site_A": 0.01, "Bader_charge_e": -0.0, "moment_muB": 0.0}, "emptiest_Ru_site_before_it_was_emptied": {"neighbours_A": {"Ru": [2.64, 2.64, 2.64, 2.64, 2.64, 2.64, 2.7, 2.7, 2.7, 2.7, 2.7, 2.7]}, "next_atom_beyond_those_A": 3.78, "Voronoi_volume_A3": 13.5}, "nearest_atom_to_that_site_now_A": 2.61, "Ni_to_that_A": 2.72, "over_the_lowest_form_eV": {"r²SCAN": 0.0}}, {"form": "C", "Ni": {"neighbours_A": {"Ru": [2.63, 2.63, 2.63, 2.63, 2.63, 2.63, 2.69, 2.69, 2.69, 2.69, 2.7, 2.7]}, "next_atom_beyond_those_A": 3.78, "Voronoi_volume_A3": 13.3, "from_the_nearest_Ru_site_A": 0.0, "Bader_charge_e": 0.02, "moment_muB": 0.0}, "emptiest_Ru_site_before_it_was_emptied": {"neighbours_A": {"Ru": [2.64, 2.64, 2.64, 2.64, 2.64, 2.64, 2.7, 2.7, 2.7, 2.7, 2.7, 2.7]}, "next_atom_beyond_those_A": 3.78, "Voronoi_volume_A3": 13.5}, "nearest_atom_to_that_site_now_A": 2.61, "Ni_to_that_A": 4.69, "over_the_lowest_form_eV": {"r²SCAN": 0.07}}], "lowest_form_over_the_lowest_state_of_Ni_here_eV": {"r²SCAN": 2.73, "PBEsol": 2.95, "RPBE": 2.56}, "main_hops": [{"hop": 1, "between_forms": ["B", "B"], "atoms_that_move_A": [["Ni", 2.73]], "Ni_at_the_top": {"neighbours_A": {"Ru": [2.33, 2.41, 2.41, 2.53, 2.8, 2.8, 2.8, 2.8]}, "next_atom_beyond_those_A": 3.47, "Voronoi_volume_A3": 16.4, "Bader_charge_e": 0.1, "moment_muB": -0.0}, "top_over_its_two_ends_eV": {"r²SCAN": [1.58, 1.58]}, "top_over_the_lowest_form_eV": {"r²SCAN": 1.58}}, {"hop": 2, "between_forms": ["B", "B"], "atoms_that_move_A": [["Ru", 2.66]], "Ru_at_the_top": {"neighbours_A": {"Ni": [2.38], "Ru": [2.45, 2.45, 2.56, 2.76, 2.76, 2.76, 2.77]}, "next_atom_beyond_those_A": 3.42, "Voronoi_volume_A3": 16.6, "Bader_charge_e": 0.07, "moment_muB": 0.35}, "top_over_its_two_ends_eV": {"r²SCAN": [2.06, 2.06]}, "top_over_the_lowest_form_eV": {"r²SCAN": 2.06}}, {"hop": 3, "between_forms": ["A", "B"], "atoms_that_move_A": [["Ru", 2.56]], "Ru_at_the_top": {"neighbours_A": {"Ru": [2.42, 2.46, 2.49], "Ni": [2.44]}, "next_atom_beyond_those_A": 2.86, "Voronoi_volume_A3": 17.2, "Bader_charge_e": 0.09, "moment_muB": 0.92}, "top_over_its_two_ends_eV": {"r²SCAN": [2.08, 2.08]}, "top_over_the_lowest_form_eV": {"r²SCAN": 2.08}}], "lowest_route_in_any_direction": {"hops_in_a_repeat": 5, "repeat_A": 2.7, "highest_hop": 3, "migration_barrier_eV": {"r²SCAN": 2.08, "PBEsol": 2.16, "RPBE": 1.96}}}, {"defect": "Ni as an interstitial, or on a site beside an interstitial Ru atom", "not_calculated": "The learned potential put this defect's forms, and any routes that it found, over 1 eV above another's."}], "at_the_boundary": [{"defect": "Ni on a site", "searched": {"PET-MAD": {"starts": 23, "forms": 7}, "r²SCAN": {"forms": 5}}, "forms": [{"form": "A", "Ni": {"height_A": 0.75, "neighbours_A": {"Ru": [2.5, 2.54, 2.56, 2.62, 2.62, 2.62, 2.62, 2.64, 2.71, 2.72]}, "next_atom_beyond_those_A": 3.0, "Voronoi_volume_A3": 13.4, "from_the_nearest_Ru_site_A": 0.04, "Bader_charge_e": 0.02, "moment_muB": 0.0}, "over_the_lowest_form_eV": {"r²SCAN": 0.0}}, {"form": "B", "Ni": {"height_A": 1.4, "neighbours_A": {"Ru": [2.53, 2.55, 2.55, 2.59, 2.61, 2.63, 2.65, 2.66, 2.67, 2.69]}, "next_atom_beyond_those_A": 2.99, "Voronoi_volume_A3": 13.4, "from_the_nearest_Ru_site_A": 0.07, "Bader_charge_e": 0.02, "moment_muB": 0.0}, "over_the_lowest_form_eV": {"r²SCAN": 0.02}}, {"form": "C", "Ni": {"height_A": 0.0, "neighbours_A": {"Ru": [2.53, 2.53, 2.57, 2.57, 2.6, 2.61, 2.7, 2.7, 2.79, 2.79, 2.88, 2.89]}, "next_atom_beyond_those_A": 3.61, "Voronoi_volume_A3": 13.4, "from_the_nearest_Ru_site_A": 0.02, "Bader_charge_e": 0.0, "moment_muB": 0.0}, "over_the_lowest_form_eV": {"r²SCAN": 0.06}}], "lowest_form_over_the_lowest_state_of_Ni_here_eV": {"r²SCAN": 0.0, "PBEsol": 0.0, "RPBE": 0.0}}, {"defect": "Ni in place of Ru, with one Ru vacancy", "searched": {"PET-MAD": {"starts": 267, "forms": 242, "paths": 652}, "r²SCAN": {"forms": 33, "paths": 15, "further_tops_looked_at": 16}}, "forms": [{"form": "A", "Ni": {"height_A": 0.74, "neighbours_A": {"Ru": [2.47, 2.53, 2.58, 2.59, 2.61, 2.61, 2.63, 2.64, 2.67, 2.78, 3.04, 3.12]}, "next_atom_beyond_those_A": 3.41, "Voronoi_volume_A3": 13.3, "from_the_nearest_Ru_site_A": 0.02, "Bader_charge_e": 0.02, "moment_muB": 0.0}, "emptiest_Ru_site_before_it_was_emptied": {"height_A": 0.72, "neighbours_A": {"Ru": [2.52, 2.57, 2.61, 2.64, 2.65, 2.65, 2.66, 2.67, 2.7, 2.72, 2.99, 3.11]}, "next_atom_beyond_those_A": 3.41, "Voronoi_volume_A3": 13.7}, "nearest_atom_to_that_site_now_A": 2.35, "Ni_to_that_A": 4.68, "over_the_lowest_form_eV": {"r²SCAN": 0.0}}, {"form": "B", "Ni": {"height_A": 0.75, "neighbours_A": {"Ru": [2.47, 2.56, 2.56, 2.59, 2.6, 2.62, 2.64, 2.7, 2.71, 2.74]}, "next_atom_beyond_those_A": 3.02, "Voronoi_volume_A3": 13.4, "from_the_nearest_Ru_site_A": 0.04, "Bader_charge_e": 0.02, "moment_muB": 0.0}, "emptiest_Ru_site_before_it_was_emptied": {"height_A": 0.72, "neighbours_A": {"Ru": [2.52, 2.57, 2.61, 2.64, 2.65, 2.65, 2.66, 2.67, 2.7, 2.72, 2.99, 3.11]}, "next_atom_beyond_those_A": 3.41, "Voronoi_volume_A3": 13.7}, "nearest_atom_to_that_site_now_A": 2.37, "Ni_to_that_A": 4.73, "over_the_lowest_form_eV": {"r²SCAN": 0.06}}, {"form": "C", "Ni": {"height_A": 1.4, "neighbours_A": {"Ru": [2.5, 2.55, 2.55, 2.57, 2.6, 2.63, 2.64, 2.65, 2.66, 2.71]}, "next_atom_beyond_those_A": 3.0, "Voronoi_volume_A3": 13.3, "from_the_nearest_Ru_site_A": 0.09, "Bader_charge_e": 0.02, "moment_muB": 0.0}, "emptiest_Ru_site_before_it_was_emptied": {"height_A": 1.34, "neighbours_A": {"Ru": [2.57, 2.58, 2.58, 2.63, 2.67, 2.67, 2.68, 2.69, 2.69, 2.7, 2.85, 3.11]}, "next_atom_beyond_those_A": 3.41, "Voronoi_volume_A3": 13.7}, "nearest_atom_to_that_site_now_A": 2.39, "Ni_to_that_A": 4.68, "over_the_lowest_form_eV": {"r²SCAN": 0.07}}, {"form": "D", "Ni": {"height_A": 0.72, "neighbours_A": {"Ru": [2.51, 2.53, 2.56, 2.58, 2.59, 2.61, 2.62, 2.68, 2.72, 2.92, 3.04]}, "next_atom_beyond_those_A": 3.44, "Voronoi_volume_A3": 14.0, "from_the_nearest_Ru_site_A": 0.07, "Bader_charge_e": 0.0, "moment_muB": 0.0}, "emptiest_Ru_site_before_it_was_emptied": {"height_A": 1.34, "neighbours_A": {"Ru": [2.57, 2.58, 2.58, 2.63, 2.67, 2.67, 2.68, 2.69, 2.69, 2.7, 2.85, 3.11]}, "next_atom_beyond_those_A": 3.41, "Voronoi_volume_A3": 13.7}, "nearest_atom_to_that_site_now_A": 2.35, "Ni_to_that_A": 2.74, "over_the_lowest_form_eV": {"r²SCAN": 0.1}}, {"form": "E", "Ni": {"height_A": 0.04, "neighbours_A": {"Ru": [2.53, 2.55, 2.58, 2.58, 2.61, 2.63, 2.67, 2.7, 2.73, 2.83, 2.9]}, "next_atom_beyond_those_A": 3.6, "Voronoi_volume_A3": 14.1, "from_the_nearest_Ru_site_A": 0.06, "Bader_charge_e": -0.01, "moment_muB": 0.0}, "emptiest_Ru_site_before_it_was_emptied": {"height_A": 0.72, "neighbours_A": {"Ru": [2.52, 2.57, 2.61, 2.64, 2.65, 2.65, 2.66, 2.67, 2.7, 2.72, 2.99, 3.11]}, "next_atom_beyond_those_A": 3.41, "Voronoi_volume_A3": 13.7}, "nearest_atom_to_that_site_now_A": 2.36, "Ni_to_that_A": 2.63, "over_the_lowest_form_eV": {"r²SCAN": 0.19}}, {"form": "F", "Ni": {"height_A": 1.37, "neighbours_A": {"Ru": [2.52, 2.52, 2.56, 2.58, 2.63, 2.65, 2.66, 2.66, 2.68, 2.87, 3.13]}, "next_atom_beyond_those_A": 3.33, "Voronoi_volume_A3": 14.2, "from_the_nearest_Ru_site_A": 0.04, "Bader_charge_e": 0.02, "moment_muB": -0.0}, "emptiest_Ru_site_before_it_was_emptied": {"height_A": 0.72, "neighbours_A": {"Ru": [2.52, 2.57, 2.61, 2.64, 2.65, 2.65, 2.66, 2.67, 2.7, 2.72, 2.99, 3.11]}, "next_atom_beyond_those_A": 3.41, "Voronoi_volume_A3": 13.7}, "nearest_atom_to_that_site_now_A": 2.39, "Ni_to_that_A": 2.69, "over_the_lowest_form_eV": {"r²SCAN": 0.22}}, {"form": "G", "Ni": {"height_A": 0.71, "neighbours_A": {"Ru": [2.49, 2.54, 2.55, 2.61, 2.64, 2.65, 2.67, 2.68, 2.73, 2.91, 2.99]}, "next_atom_beyond_those_A": 3.41, "Voronoi_volume_A3": 14.3, "from_the_nearest_Ru_site_A": 0.04, "Bader_charge_e": 0.01, "moment_muB": -0.0}, "emptiest_Ru_site_before_it_was_emptied": {"height_A": 0.0, "neighbours_A": {"Ru": [2.58, 2.58, 2.61, 2.61, 2.65, 2.65, 2.71, 2.71, 2.78, 2.78, 2.85, 2.85]}, "next_atom_beyond_those_A": 3.63, "Voronoi_volume_A3": 13.7}, "nearest_atom_to_that_site_now_A": 2.44, "Ni_to_that_A": 2.66, "over_the_lowest_form_eV": {"r²SCAN": 0.33}}], "lowest_form_over_the_lowest_state_of_Ni_here_eV": {"r²SCAN": 1.83, "PBEsol": 2.02, "RPBE": 1.74}, "main_hops": [{"hop": 1, "between_forms": ["one that isn't listed", "one that isn't listed"], "atoms_that_move_A": [["Ru", 2.53]], "Ru_at_the_top": {"height_A": 0.0, "neighbours_A": {"Ru": [2.46, 2.46, 2.61, 2.62, 2.62, 2.62, 2.87, 2.87]}, "next_atom_beyond_those_A": 3.32, "Voronoi_volume_A3": 16.6, "Bader_charge_e": 0.06, "moment_muB": 0.14}, "top_over_the_lowest_form_eV": {"r²SCAN": 1.48}}, {"hop": 2, "between_forms": ["D", "F"], "atoms_that_move_A": [["Ni", 2.76]], "Ni_at_the_top": {"height_A": 0.96, "neighbours_A": {"Ru": [2.32, 2.41, 2.42, 2.52, 2.61]}, "next_atom_beyond_those_A": 2.96, "Voronoi_volume_A3": 16.3, "Bader_charge_e": 0.11, "moment_muB": 0.4}, "top_over_its_two_ends_eV": {"r²SCAN": [1.38, 1.26]}, "top_over_the_lowest_form_eV": {"r²SCAN": 1.48}}, {"hop": 3, "between_forms": ["G", "E"], "atoms_that_move_A": [["Ni", 2.64]], "Ni_at_the_top": {"height_A": 0.32, "neighbours_A": {"Ru": [2.31, 2.42, 2.44, 2.47]}, "next_atom_beyond_those_A": 2.78, "Voronoi_volume_A3": 16.5, "Bader_charge_e": 0.1, "moment_muB": 0.3}, "top_over_its_two_ends_eV": {"r²SCAN": [1.22, 1.36]}, "top_over_the_lowest_form_eV": {"r²SCAN": 1.55}}], "lowest_route_along_[1-100]": {"hops_in_a_repeat": 16, "repeat_A": {"[1-100]": 4.68, "[11-2-6]": 0.0}, "highest_hop": 2, "migration_barrier_eV": {"r²SCAN": 1.48, "PBEsol": 1.54, "RPBE": 1.36}}, "lowest_route_along_[11-2-6]": {"hops_in_a_repeat": 10, "repeat_A": {"[1-100]": 2.34, "[11-2-6]": 4.47}, "highest_hop": 3, "migration_barrier_eV": {"r²SCAN": 1.55, "PBEsol": 1.6, "RPBE": 1.41}}}, {"defect": "Ni as an interstitial, or on a site beside an interstitial Ru atom", "not_calculated": "The learned potential put this defect's forms, and any routes that it found, over 1 eV above another's."}], "result": {"in the perfect crystal": {"carried_in_r²SCAN_by": "Ni in place of Ru, with one Ru vacancy", "activation_energy_eV": {"r²SCAN": 4.82, "PBEsol": 5.11, "RPBE": 4.52}}, "along [1-100]": {"carried_in_r²SCAN_by": "Ni in place of Ru, with one Ru vacancy", "activation_energy_eV": {"r²SCAN": 3.31, "PBEsol": 3.57, "RPBE": 3.1}}, "along [11-2-6]": {"carried_in_r²SCAN_by": "Ni in place of Ru, with one Ru vacancy", "activation_energy_eV": {"r²SCAN": 3.38, "PBEsol": 3.62, "RPBE": 3.15}}, "segregation_energy_eV_negative_if_bound": {"r²SCAN": -0.41, "PBEsol": -0.42, "RPBE": -0.37}, "easiest_top_over_the_lowest_state_in_the_perfect_crystal_eV": {"r²SCAN": 2.9, "PBEsol": 3.15, "RPBE": 2.74}, "easiest_direction_less_the_perfect_crystal_eV": {"r²SCAN": -1.51, "PBEsol": -1.54, "RPBE": -1.41}, "agreement": "The methods agree on the sign. In r²SCAN, PBEsol and RPBE the activation energy is lower along the boundary. They span 0.13 eV, or 8% of the largest.", "with_the_segregation_energy_counted": {"about": "That difference plus the segregation energy is the change in the activation energy of the flux of Ni, while it's dilute and in equilibrium with the perfect crystal. A strongly bound one soon fills its sites, and then gains less.", "easiest_direction_less_the_perfect_crystal_eV": {"r²SCAN": -1.91, "PBEsol": -1.96, "RPBE": -1.78}, "agreement": "The methods agree on the sign. In r²SCAN, PBEsol and RPBE that flux has a lower activation energy along the boundary. They span 0.18 eV, or 9% of the largest."}, "log10_rates": {"about": "The common logarithm of (kT/h) exp(−E/kT), per second, with that activation energy as E. The prefactor is assumed, and entropies and correlation are left out, so it may be off by a few powers of ten.", "at_100_C": {"easiest direction": {"r²SCAN": -31.8, "PBEsol": -35.3, "RPBE": -29.0, "spread": 6.3}, "perfect crystal": {"r²SCAN": -52.2, "PBEsol": -56.1, "RPBE": -48.2, "spread": 7.9}}, "at_400_C": {"easiest direction": {"r²SCAN": -11.6, "PBEsol": -13.6, "RPBE": -10.1, "spread": 3.5}, "perfect crystal": {"r²SCAN": -22.9, "PBEsol": -25.1, "RPBE": -20.7, "spread": 4.4}}}}, "structures": {"of": "Ni in place of Ru, with one Ru vacancy, at the boundary, relaxed in r²SCAN", "cell_A": [[9.3673, 0.0, 0.0], [-4.6836, 8.9433, 0.0], [0.0, 0.0, 25.8807]], "boundary_at_z_A": 12.94, "symbols": "Ru Ru Ru Ru Ru Ru Ru Ru Ru Ru Ru Ru Ru Ru Ru Ru Ru Ru Ru Ru Ru Ru Ru Ru Ru Ru Ru Ru Ru Ru Ru Ru Ru Ru Ru Ru Ru Ru Ru Ru Ru Ru Ru Ru Ru Ru Ru Ru Ru Ru Ru Ru Ru Ru Ru Ru Ru Ru Ru Ru Ru Ru Ru Ru Ru Ru Ru Ru Ru Ru Ru Ru Ru Ru Ru Ru Ru Ru Ru Ru Ru Ru Ru Ru Ru Ru Ru Ru Ru Ru Ru Ru Ru Ru Ru Ru Ru Ru Ru Ru Ru Ru Ru Ru Ru Ru Ru Ru Ru Ru Ru Ru Ru Ru Ru Ru Ru Ru Ru Ru Ru Ru Ru Ru Ru Ru Ru Ru Ru Ru Ru Ru Ru Ru Ru Ru Ru Ru Ru Ru Ru Ru Ru Ru Ru Ru Ru Ru Ru Ru Ru Ru Ru Ru Ru Ru Ru Ru Ni", "lowest_form_A": [[2.34, 2.52, 0.0], [1.03, 0.38, 0.72], [0.16, 2.82, 1.34], [3.35, 0.81, 1.94], [1.33, 0.81, 23.94], [-0.16, 2.82, 24.54], [3.65, 0.38, 25.16], [0.0, 6.99, 0.0], [-1.31, 4.85, 0.72], [-2.18, 7.29, 1.34], [1.01, 5.28, 1.94], [-1.01, 5.28, 23.94], [-2.5, 7.29, 24.54], [1.31, 4.85, 25.16], [7.02, 2.52, 0.0], [5.72, 0.38, 0.72], [4.84, 2.82, 1.34], [8.03, 0.81, 1.94], [6.02, 0.81, 23.94], [4.53, 2.82, 24.54], [8.33, 0.38, 25.16], [4.68, 6.99, 0.0], [3.38, 4.85, 0.72], [2.5, 7.29, 1.34], [5.69, 5.28, 1.94], [3.68, 5.28, 23.94], [2.18, 7.29, 24.54], [5.99, 4.85, 25.16], [2.49, 3.22, 2.61], [0.96, 1.2, 3.26], [0.18, 3.65, 3.89], [3.3, 1.62, 4.55], [2.51, 4.05, 5.2], [0.95, 2.02, 5.84], [2.5, -0.0, 6.49], [3.29, 2.43, 7.15], [0.16, 0.38, 7.77], [0.93, 2.83, 8.41], [2.49, 0.81, 9.08], [-1.41, 3.26, 9.73], [0.13, 1.22, 10.32], [0.93, 3.65, 10.96], [2.46, 1.71, 11.69], [0.02, 1.97, 12.89], [1.43, 4.08, 13.53], [2.21, 1.68, 14.29], [-0.93, 3.69, 14.82], [-0.13, 1.26, 15.53], [1.4, 3.28, 16.17], [2.17, 0.83, 16.82], [-0.94, 2.87, 17.44], [-0.16, 0.42, 18.11], [1.4, 2.45, 18.75], [2.18, 0.01, 19.4], [-0.95, 2.04, 20.03], [2.17, 4.07, 20.68], [1.39, 1.63, 21.33], [-0.18, 3.66, 21.98], [3.72, 1.2, 22.62], [2.19, 3.23, 23.27], [0.15, 7.7, 2.61], [-1.38, 5.67, 3.26], [-2.16, 8.12, 3.89], [0.96, 6.09, 4.55], [0.17, 8.53, 5.2], [-1.39, 6.5, 5.85], [0.16, 4.46, 6.48], [0.95, 6.9, 7.12], [-2.18, 4.87, 7.77], [-1.4, 7.3, 8.43], [0.15, 5.28, 9.05], [-3.74, 7.69, 9.73], [-2.2, 5.7, 10.37], [-1.35, 8.12, 11.03], [0.14, 6.08, 11.63], [-3.66, 8.57, 12.21], [-2.31, 6.41, 12.92], [-1.03, 8.57, 13.67], [-0.11, 6.12, 14.24], [-3.33, 8.14, 14.88], [-2.46, 5.71, 15.52], [-0.94, 7.75, 16.17], [-0.16, 5.3, 16.8], [-3.28, 7.32, 17.46], [-2.5, 4.89, 18.11], [-0.95, 6.92, 18.76], [-0.16, 4.48, 19.4], [-3.3, 6.51, 20.04], [-0.17, 8.54, 20.68], [-0.96, 6.1, 21.33], [-2.52, 8.13, 21.99], [1.38, 5.67, 22.63], [-0.15, 7.7, 23.27], [7.17, 3.22, 2.61], [5.65, 1.2, 3.26], [4.86, 3.65, 3.89], [7.98, 1.61, 4.55], [7.19, 4.06, 5.2], [5.63, 2.02, 5.85], [7.19, -0.01, 6.49], [7.97, 2.43, 7.14], [4.85, 0.38, 7.77], [5.62, 2.84, 8.4], [7.18, 0.8, 9.08], [3.29, 3.26, 9.72], [4.82, 1.23, 10.33], [5.6, 3.65, 10.99], [7.16, 1.67, 11.66], [4.65, 2.0, 12.88], [6.03, 4.09, 13.6], [6.87, 1.66, 14.28], [3.74, 3.69, 14.85], [4.56, 1.26, 15.52], [6.1, 3.28, 16.17], [6.86, 0.83, 16.82], [3.75, 2.87, 17.43], [4.52, 0.42, 18.11], [6.08, 2.45, 18.76], [6.86, 0.0, 19.4], [3.73, 2.04, 20.03], [6.85, 4.07, 20.68], [6.07, 1.63, 21.33], [4.5, 3.66, 21.99], [8.4, 1.2, 22.62], [6.87, 3.23, 23.27], [4.83, 7.7, 2.61], [3.3, 5.67, 3.26], [2.52, 8.12, 3.89], [5.64, 6.09, 4.55], [4.85, 8.53, 5.2], [3.29, 6.5, 5.85], [4.84, 4.46, 6.48], [5.63, 6.89, 7.12], [2.5, 4.87, 7.77], [3.28, 7.3, 8.43], [4.84, 5.26, 9.07], [0.96, 7.71, 9.72], [2.49, 5.68, 10.4], [3.32, 8.11, 11.03], [4.78, 6.05, 11.65], [1.01, 8.59, 12.22], [2.38, 6.44, 12.91], [3.67, 8.58, 13.67], [4.56, 6.13, 14.25], [1.36, 8.14, 14.87], [2.22, 5.71, 15.51], [3.73, 7.75, 16.17], [4.53, 5.3, 16.81], [1.4, 7.32, 17.46], [2.18, 4.89, 18.11], [3.73, 6.92, 18.76], [4.52, 4.48, 19.4], [1.39, 6.51, 20.04], [4.51, 8.54, 20.68], [3.73, 6.1, 21.33], [2.16, 8.13, 21.99], [6.06, 5.68, 22.63], [4.53, 7.7, 23.27], [-1.3, 4.08, 12.2]], "top_of_the_easiest_route_A": [[2.34, 2.52, 0.0], [1.03, 0.38, 0.72], [0.16, 2.82, 1.34], [3.35, 0.81, 1.94], [1.33, 0.81, 23.94], [-0.16, 2.82, 24.54], [3.65, 0.38, 25.16], [0.0, 6.99, 0.0], [-1.31, 4.85, 0.72], [-2.18, 7.29, 1.34], [1.01, 5.28, 1.94], [-1.01, 5.28, 23.94], [-2.5, 7.29, 24.54], [1.31, 4.85, 25.16], [7.02, 2.52, 0.0], [5.72, 0.38, 0.72], [4.84, 2.82, 1.34], [8.03, 0.81, 1.94], [6.02, 0.81, 23.94], [4.53, 2.82, 24.54], [8.33, 0.38, 25.16], [4.68, 6.99, 0.0], [3.38, 4.85, 0.72], [2.5, 7.29, 1.34], [5.69, 5.28, 1.94], [3.68, 5.28, 23.94], [2.18, 7.29, 24.54], [5.99, 4.85, 25.16], [2.49, 3.23, 2.61], [0.96, 1.2, 3.26], [0.18, 3.65, 3.89], [3.3, 1.62, 4.55], [2.51, 4.07, 5.2], [0.95, 2.04, 5.84], [2.5, 0.0, 6.48], [3.28, 2.44, 7.12], [0.17, 0.4, 7.77], [0.93, 2.86, 8.41], [2.49, 0.83, 9.09], [-1.41, 3.3, 9.65], [0.12, 1.25, 10.34], [0.88, 3.69, 11.04], [2.45, 1.64, 11.62], [0.11, 1.87, 12.94], [1.35, 4.08, 13.69], [2.26, 1.63, 14.27], [-0.97, 3.65, 14.83], [-0.14, 1.22, 15.53], [1.41, 3.25, 16.18], [2.18, 0.8, 16.82], [-0.94, 2.85, 17.43], [-0.16, 0.4, 18.11], [1.4, 2.43, 18.76], [2.18, -0.01, 19.4], [-0.95, 2.03, 20.04], [2.17, 4.06, 20.68], [1.39, 1.62, 21.33], [-0.18, 3.65, 21.99], [3.72, 1.2, 22.63], [2.19, 3.22, 23.27], [0.15, 7.7, 2.61], [-1.38, 5.67, 3.25], [-2.16, 8.13, 3.89], [0.95, 6.1, 4.55], [0.17, 8.54, 5.2], [-1.39, 6.51, 5.84], [0.16, 4.48, 6.48], [0.95, 6.91, 7.14], [-2.19, 4.88, 7.74], [-1.4, 7.31, 8.43], [0.15, 5.3, 9.08], [-3.7, 7.72, 9.7], [-2.19, 5.67, 10.4], [-1.4, 8.12, 10.99], [0.12, 6.18, 11.66], [-3.65, 8.53, 12.22], [-2.31, 6.41, 12.91], [-0.95, 8.54, 13.6], [-0.11, 6.11, 14.26], [-3.27, 8.11, 14.87], [-2.47, 5.68, 15.52], [-0.95, 7.73, 16.16], [-0.16, 5.28, 16.81], [-3.28, 7.31, 17.46], [-2.5, 4.87, 18.11], [-0.95, 6.9, 18.76], [-0.16, 4.46, 19.4], [-3.29, 6.5, 20.04], [-0.17, 8.53, 20.68], [-0.96, 6.09, 21.33], [-2.52, 8.12, 21.99], [1.38, 5.67, 22.63], [-0.15, 7.7, 23.27], [7.18, 3.23, 2.61], [5.64, 1.2, 3.26], [4.86, 3.66, 3.89], [7.98, 1.62, 4.55], [7.19, 4.06, 5.2], [5.63, 2.03, 5.84], [7.19, 0.01, 6.51], [7.97, 2.44, 7.13], [4.84, 0.4, 7.77], [5.61, 2.83, 8.42], [7.18, 0.82, 9.07], [3.24, 3.27, 9.72], [4.83, 1.25, 10.35], [5.58, 3.67, 10.94], [3.32, 4.12, 12.21], [4.59, 1.99, 12.97], [6.07, 4.09, 13.56], [6.88, 1.63, 14.22], [3.74, 3.67, 14.87], [4.56, 1.23, 15.53], [6.09, 3.26, 16.16], [6.87, 0.81, 16.8], [3.74, 2.84, 17.46], [4.52, 0.4, 18.12], [6.08, 2.43, 18.75], [6.86, -0.0, 19.4], [3.73, 2.03, 20.04], [6.86, 4.06, 20.68], [6.07, 1.62, 21.33], [4.5, 3.65, 21.99], [8.4, 1.2, 22.62], [6.87, 3.22, 23.27], [4.83, 7.7, 2.61], [3.31, 5.67, 3.25], [2.52, 8.12, 3.89], [5.64, 6.1, 4.54], [4.85, 8.54, 5.2], [3.29, 6.51, 5.84], [4.84, 4.47, 6.48], [5.63, 6.91, 7.11], [2.5, 4.88, 7.77], [3.29, 7.32, 8.42], [4.83, 5.29, 9.05], [0.95, 7.75, 9.74], [2.46, 5.72, 10.34], [3.34, 8.11, 11.02], [4.85, 6.1, 11.61], [1.31, 8.83, 12.27], [2.31, 6.44, 12.96], [3.65, 8.55, 13.66], [4.55, 6.12, 14.26], [1.36, 8.14, 14.86], [2.22, 5.71, 15.55], [3.76, 7.73, 16.18], [4.53, 5.29, 16.82], [1.4, 7.31, 17.48], [2.18, 4.87, 18.12], [3.74, 6.9, 18.76], [4.52, 4.46, 19.4], [1.39, 6.5, 20.04], [4.51, 8.53, 20.68], [3.73, 6.09, 21.34], [2.16, 8.12, 21.99], [6.06, 5.67, 22.63], [4.53, 7.7, 23.27], [-1.8, 2.79, 11.98]]}, "run_times": ["search for forms and paths on the learned potential PET-MAD, 16 runs (95 to 160 atoms): 2 to 3,339 s each on 8 vCPUs (AMD EPYC, Intel Xeon).", "search for forms and paths on the learned potential PET-MAD, 2 runs (159 to 161 atoms): 2,495 to 7,301 s each on 16 vCPUs (AMD EPYC).", "force constants on the learned potential PET-MAD, from which DFT's optimiser starts, 26 runs (159 to 160 atoms): 44 to 152 s each on 8 vCPUs (AMD EPYC, Intel Xeon).", "r²SCAN relaxations of forms, paths and saddles in the DFT code, 28 runs (159 to 160 atoms): 26 to 195 s each on one H100.", "r²SCAN single point, with a search for lower electronic states, in the DFT code, 21 runs (95 to 160 atoms): 26 to 92 s each on one H100.", "PBEsol stresses of the perfect crystal, for its lattice, in the DFT code (2 atoms): 13 s on 16 vCPUs (AMD EPYC).", "PBEsol single point, with a search for lower electronic states, in the DFT code, 12 runs (95 to 160 atoms): 17 to 42 s each on one H100.", "RPBE stresses of the perfect crystal, for its lattice, in the DFT code (2 atoms): 13 s on 16 vCPUs (AMD EPYC).", "RPBE single point, with a search for lower electronic states, in the DFT code, 13 runs (95 to 160 atoms): 17 to 32 s each on one H100.", "PBEsol single point, with a search for lower electronic states, in the DFT code (160 atoms): 29 s on one H200.", "r²SCAN relaxations of forms, paths and saddles in the DFT code, 12 runs (95 to 96 atoms): 422 to 2,016 s each on 8 vCPUs (AMD EPYC, AMD EPYC 9755, Intel Xeon, Intel Xeon 6975P-C).", "r²SCAN single point, with a search for lower electronic states, in the DFT code (96 atoms): 1,131 s on 8 vCPUs (AMD EPYC 9755).", "PBEsol single point, with a search for lower electronic states, in the DFT code (96 atoms): 238 s on 8 vCPUs (AMD EPYC).", "RPBE single point, with a search for lower electronic states, in the DFT code (96 atoms): 251 s on 8 vCPUs (AMD EPYC)."]}